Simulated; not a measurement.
{"formula": "V5O9", "space_group": "P-1", "property": "relaxed structure and ground state", "method": {"name": "LAK", "program": "VASP 6.6.1", "in_general": "The crystal is relaxed with density functional theory in VASP, a plane-wave PAW code, using LAK, a meta-GGA functional, with spin. DFT starts from a learned potential's guess (PET-MAD or PET-OMat) where that lies near the starting structure, and from the starting structure too where the guess goes far. A few collinear magnetic orders are tried wherever a moment survives, and the relaxation keeps the starting symmetry unless such an order lowers it. All this is at 0 K, for perfectly ordered crystals, without zero-point energy, spin–orbit coupling, a Hubbard U or long-range dispersion forces. VASP gives the energies, forces and stresses, and our own optimiser moves the atoms and the cell, with the stress corrected for the finite cutoff.", "caveats": ["The ground state's runs didn't search the filling of the open d or f shell, so a state of lower energy, perhaps with a gap, may have been missed."]}, "values": {"volume_Å3_per_atom": 10.31, "density_g_per_cm3": 4.59, "formation_energy_eV_per_atom": -2.726, "band_gap_eV": 0.0, "magnetic_order": "ferromagnetic", "net_spin_moment_μB_per_formula_unit": 7.0, "largest_atomic_spin_moment_μB": 1.41}, "structure": {"cell": {"a": 5.536, "b": 7.01, "c": 8.454, "alpha": 70.31, "beta": 74.85, "gamma": 71.5}, "sites": [["V", "1a", 0, 0, 0], ["V", "1c", 0, 0.5, 0], ["V", "2i", 0.2672, 0.1831, 0.5757], ["V", "2i", 0.2776, 0.679, 0.5815], ["V", "2i", 0.3583, 0.6634, 0.1971], ["V", "2i", 0.3569, 0.1481, 0.2098], ["O", "2i", 0.0295, 0.6853, 0.7574], ["O", "2i", 0.0615, 0.7029, 0.4179], ["O", "2i", 0.0895, 0.6989, 0.0747], ["O", "2i", 0.25, 0.9661, 0.1366], ["O", "2i", 0.2887, 0.9957, 0.7956], ["O", "2i", 0.3108, 0.9669, 0.4629], ["O", "2i", 0.3734, 0.3488, 0.9775], ["O", "2i", 0.408, 0.349, 0.3254], ["O", "2i", 0.4194, 0.3677, 0.6323]], "relaxed_in": "LAK", "starting_structure": "a measured one from the Crystallography Open Database", "before_relaxation": {"space_group": "P-1", "cell": {"a": 5.472, "b": 7.002, "c": 8.352, "alpha": 69.5, "beta": 75.09, "gamma": 71.01}, "sites": [["V", "1a", 0, 0, 0], ["V", "1c", 0, 0.5, 0], ["V", "2i", 0.2776, 0.1763, 0.5753], ["V", "2i", 0.2829, 0.6731, 0.5795], ["V", "2i", 0.3466, 0.6634, 0.203], ["V", "2i", 0.35, 0.1549, 0.208], ["O", "2i", 0.0272, 0.6879, 0.7593], ["O", "2i", 0.063, 0.7005, 0.4184], ["O", "2i", 0.085, 0.6939, 0.0793], ["O", "2i", 0.2566, 0.9657, 0.1373], ["O", "2i", 0.2822, 0.9892, 0.8004], ["O", "2i", 0.3109, 0.9667, 0.4596], ["O", "2i", 0.3743, 0.3509, 0.977], ["O", "2i", 0.4056, 0.3499, 0.3226], ["O", "2i", 0.4173, 0.3655, 0.6333]]}}, "measured": ["Measured at an unlisted temperature: a = 5.472 Å, b = 7.002 Å, c = 8.352 Å, α = 69.50°, β = 75.09° and γ = 71.01° (Journal of Solid State Chemistry, 1991; COD 1008536). The relaxed volume is 3.2% larger. In the measured cell, the relaxed fractional coordinates put every atom within 0.07 Å of its measured place."], "notes_on_the_results": {"notes": ["Relaxed V₅O₉: space group P-1, 28 atoms in the primitive cell, 10.31 Å³ per atom, 4.59 g/cm³", "Neighbours: V1 has 6 O (2 at 1.92, 2 at 1.94 and 2 at 2.03 Å) [VO₆ octahedron, angles 83 to 97°]. V2, V5 and V6 have 6 O at 1.80 to 2.17 Å [VO₆ octahedron, uneven bonds, angles 79 to 100°]. V3 has 6 O at 1.73 to 2.22 Å [VO₆ octahedron, uneven bonds, angles 75 to 108°]. V4 has 6 O (1 at 1.74 and 5 at 1.97 to 2.16 Å) [VO₆ octahedron, uneven bonds, angles 75 to 109°]. O1 and O2 have 3 V (1 at 1.73 to 1.74 and 2 at 1.99 to 2.17 Å). O3, O4, O5 and O7 have 3 V at 1.80 to 2.03 Å. O6, O8 and O9 have 4 V at 1.97 to 2.22 Å. The shortest V–V distance is 2.83 Å.", "Formation energy: −2.726 eV per atom, from bcc V (space group Im-3m, antiferromagnetic in LAK, unlike the real metal) and O₂ molecules.", "Magnetism: ferromagnetic, with a net moment of 7.00 μB per formula unit (μ₀M = 0.565 T). The moments within atomic spheres, whose radii are about 0.4 of each atom's shortest bond and so grow with it, are V1 1.15, V2 1.41, V3 0.86, V4 0.99, V5 1.13, V6 1.35, O1 −0.11, O2 −0.09, O3 −0.08, O4 −0.09, O5 −0.07, O7 −0.10 μB.", "This is the lowest state found from 26 collinear starts. On the structure relaxed from parallel spins, rougher runs with fewer k-points give the states these energies in meV per V, by the share of pairs that are opposed: parallel, 0; all of V3–V4 at 2.83 Å, none of V3–V6 at 3.01 Å, none of V4–V5 at 3.03 Å, none of V2–V4 at 3.44 Å, none of V2–V5 at 3.51 Å and none of V4–V6 at 3.52 Å, +13.5; none of V3–V4 at 2.83 Å, all of V3–V6 at 3.01 Å, none of V4–V5 at 3.03 Å, none of V2–V4 at 3.44 Å, none of V2–V5 at 3.51 Å and none of V4–V6 at 3.52 Å, +27. With each relaxed and with the full k-points, the best other state lies 10.9 meV per V higher. The list leaves out further states, from +35 up.", "Band gap (LAK): none, so it is a metal. The density of states at the Fermi level, averaged over about 0.1 eV, is 0.16 per eV per atom. Its spin polarisation is 100%, in favour of the majority spin. It is a half-metal: the minority spin has a gap of 3.42 eV, with the Fermi level 2.49 eV above the gap's lower edge."]}, "run_times": {"this_calculation": ["The learned potential PET-OMat, first guess at the structure, which DFT may not use (28 atoms): 11 s on 4 vCPUs (AMD EPYC).", "VASP, LAK single point, 29 runs (light settings): from 8.0 min (28 atoms, 60 k-points) to 90 min (56 atoms, 30 k-points, spin-polarised) on 16 vCPUs, summing to 18 h.", "VASP, LAK single point, 2 runs (spin-polarised): 26 min (28 atoms, 168 k-points) and 1.7 h (56 atoms, 84 k-points) on 32 vCPUs (AMD EPYC).", "The learned potential PET-OMat, finite-difference Hessian to precondition DFT's relaxation, 4 runs: from 17 s to 24 s (both of those: 28 atoms) on 4 vCPUs (AMD EPYC), summing to 80 s.", "VASP, LAK relaxation, 4 runs (spin-polarised): from 2.6 h (28 atoms, 90 k-points, 8 steps) to 3.8 h (28 atoms, 90 k-points, 11 steps) on 32 vCPUs (AMD EPYC), summing to 13 h.", "VASP, LAK single point with band energies (28 atoms, 168 k-points, bands at 286 k-points, spin-polarised): 3.2 h on 32 vCPUs (AMD EPYC).", "Together these used 884 vCPU-hours."]}}